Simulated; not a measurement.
{"formula": "Ti2RhC", "space_group": "R-3m", "property": "optical response and colour of a metal", "method": {"name": "r²SCAN", "program": "dft", "known_error": "In our tests on 21 metals, its reflectance near 633 nm missed the measured one by 4 percentage points in the median, but by 19 to 28 in copper, TiN and AuAl₂, and in an earlier test by 38 in VN."}, "notes": ["The spectrum is that of independent particles, without local fields or spin–orbit coupling. The free electrons' damping isn't calculated, but taken as 0.1 eV. The transitions between bands are smeared by 0.1 eV, and their lifetimes, which would smooth peaks and dips, are left out.", "A reflectance is a flat surface's at normal incidence, and the colour is that of its mirror reflection in daylight. They and ε are means over polarisations. The film is free-standing and has that mean ε, and the sunlight is AM1.5G. The sphere is far smaller than the wavelength, and a value for a range is a mean over photon energy.", "The lowest plasmon is taken as the first energy at which ε₁ rises through zero with an ε₂ under 2, or under 5 if that zero is sharp. The strongest peak of energy loss can lie far higher. Over 8 eV ε₁ often grazes zero, so the plasmon can be many eV wide, and another zero could have counted. Its energy hasn't been tested against measurement."], "structure": {"cell": {"a": 2.99, "c": 19.634}, "sites": [["Ti", "6c", 0, 0, 0.2284], ["Rh", "3a", 0, 0, 0], ["C", "3b", 0, 0, 0.5]], "relaxed_in": "r²SCAN", "starting_structure": "a calculated one from the Alexandria database"}, "values": {"unscreened_plasma_energy_of_free_electrons_eV": 4.18, "least_unscreened_plasma_energy_over_polarisations_eV": 3.38, "polarisation_of_plasmon_and_onset": "across c", "lowest_plasmon_eV": 10.9, "interband_onset_eV": null, "reflectance_percent": {"450 nm": 50, "550 nm": 51, "633 nm": 52, "650 nm": 52}, "permittivity_at_633_nm": {"ε1": 3.7, "ε2": 21}, "interband_ε2": {"0.5 eV": 55, "0.75 eV": 48, "1 eV": 39, "1.25 eV": 25, "1.5 eV": 17, "2 eV": 20, "3 eV": 20, "5 eV": 12}, "colour_CIELAB": {"L*": 77, "a*": -1, "b*": 1, "C*": 1}, "sunlight_absorbed_by_an_opaque_piece_percent": 44, "daylight_through_a_10_nm_film_percent": 23, "width_of_hyperbolic_range_eV": 0.0, "absorption_of_a_small_sphere_in_water_um2_per_um3": {"400 to 700 nm": 11, "700 to 1350 nm": 5.5}, "mean_interband_ε2_from_800_to_2500_nm": 36}, "ground_state": {"method": "r²SCAN", "program": "dft", "energy_above_hull_meV_per_atom": 116, "magnetic_order": "none"}, "notes_on_the_results": {"notes": ["The free electrons' plasma energy is 4.18 eV (4.5 across c and 3.4 along c). The plasmon is given for light polarised across c, where the crystal conducts best. That polarisation's ε₁ first rises through zero at 1.51 eV, but with an ε₂ of 18 that is too damped to count as a plasmon. The lowest zero that is sharp, or has little loss, is the plasmon at 10.90 eV.", "Up to 8 eV, the mean ε₂ of the transitions between bands has a local peak of 22 at 1.8 eV. For light polarised across c, the ε₂ of the transitions between bands is already over 1 at 0.3 eV, the lowest energy that is looked at, so no onset is given. A clear window, in which it stays under 1 just above the plasmon, is looked for only where the plasmon lies under 5 eV.", "At 633 nm, by axis, ε is −0.03 + 24i across c and 11 + 13i along c. Depending on the polarisation, it reflects 57% across c and 42% along c, a contrast of 15 points.", "The absorption of a small sphere of it in water has no strong, clear peak between 0.5 and 5 eV, but rises to 46 μm² per μm³ by 5 eV. The sphere's plasmon needs ε₁ near −3.5 and a small ε₂.", "From 3.01 eV to 4.49 eV, ε₁ is negative for one polarisation and positive for another, and that is the widest of several such stretches. But to count as hyperbolic it has to be larger in size than ε₂ in both, and no such range is 0.05 eV wide. Within that stretch it comes nearest at 3.92 eV, where ε is −2.6 + 12i across c and 3.2 + 20i along c."]}, "run_times": {"this_property": ["r²SCAN single point with independent-particle optics (4 atoms, 1,350 k-points, 55 bands, k·p interpolation between the k-points): 24 s on 4 vCPUs (AMD EPYC)."]}}